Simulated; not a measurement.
{"formula": "Na3Tm3ZrS8", "space_group": "R-3m", "property": "orbital make-up of the electronic states", "method": {"name": "r²SCAN, with Löwdin's projections of the states", "program": "our DFT code", "known_error": "In our tests on 61 crystals, our DFT code and VASP agreed within 0.05 eV on a centre and 1 point on a share nine times in ten, but another choice of orbitals often changes a share by 10 to 60% of itself, and typically moves a centre by 0.1 eV, or by 0.3 for an early metal's d and 0.7 for a metal's p."}, "notes": ["Our DFT code projects the states on free atoms' orbitals, made orthogonal by Löwdin's method, and our own script averages over energy, so counts and shares are approximate.", "A shell's centre is the mean energy of the middle 80% of its filled states, over all its element's atoms, and its marks are the means around their 10% and 90% points. Its count includes its share of the bonds, so a formally empty shell has one too.", "Energies are from the valence-band top, and states are counted down to −17 eV. A shell may have gaps between its marks, so its centre is a mean and needn't be a level. Weight in a distant band can pull a mark far out, and the centre too.", "The shares of the highest filled and the lowest empty state are means over any states that are degenerate with them. Those within 0.3 eV can differ, since a flatter band nearby can outweigh that state.", "The rest of the states lies in shells that aren't named, such as most elements' outer s, or in no orbital, as between the atoms. Most metals' empty p shells aren't projected on, so their neighbours' counts and shares take in part of that weight.", "The d shell of Tm is wide enough to take in part of the neighbours' states, so its weight in the filled states can be too high.", "The remaining notes are on the crystal's structure and ground state.", "Tm is calculated as trivalent, with its 4f electrons held in the core, so their moment and levels are left out. Its PAW file is pslibrary's, regenerated with an added f projector that was set by agreement with VASP.", "Tm's empty 4f level may really lie below the conduction band, and narrow the gap.", "The gap in r²SCAN is usually too narrow, unless a real 4f level lies inside it."], "structure": {"cell": {"a": 7.737, "c": 19.967}, "sites": [["Na", "9d", 0.5, 0, 0.5], ["Tm", "9e", 0.5, 0, 0], ["Zr", "3a", 0, 0, 0], ["S", "6c", 0, 0, 0.2583], ["S", "18h", 0.1605, 0.8395, 0.0726]], "relaxed_in": "r²SCAN", "starting_structure": "a calculated one from the Alexandria database"}, "values": {"filled_shells": {"Tm 5d": {"electrons_per_atom": 1.8, "centre_eV": null, "lower_mark_eV": null, "upper_mark_eV": -1.2}, "Zr 4d": {"electrons_per_atom": 2.5, "centre_eV": null, "lower_mark_eV": null, "upper_mark_eV": -1.6}, "S 3p": {"electrons_per_atom": 4.8, "centre_eV": -1.75, "lower_mark_eV": -3.0, "upper_mark_eV": -0.6}}, "shares_within_0.3_eV_of_the_valence_band_top_percent": {"S 3p": 96, "Tm 5d": 1, "Zr 4d": 1, "the rest": 2}, "shares_within_0.3_eV_of_the_conduction_band_bottom_percent": {"Zr 4d": 54, "Tm 5d": 25, "S 3p": 12, "the rest": 9}, "shares_of_the_highest_filled_state_percent": {"S 3p": 99, "the rest": 1}, "shares_of_the_lowest_empty_state_percent": {"Zr 4d": 48, "Tm 5d": 32, "S 3p": 12, "the rest": 8}}, "ground_state": {"method": "r²SCAN", "program": "our DFT code", "energy_above_hull_meV_per_atom": 0, "magnetic_order_without_4f_moments": "none"}, "notes_on_the_results": {"notes": ["Part of Tm 5d lies far down, among the s bands, which pull its lower mark down to −11.5 eV, and can pull its centre too, which comes out at −3.35 eV, so neither is given as a value.", "Part of Zr 4d lies far down, among the s bands, which pull its lower mark down to −9.3 eV, and can pull its centre too, which comes out at −2.88 eV, so neither is given as a value."]}, "run_times": {"this_property": ["Our DFT code, r²SCAN single point with density of states (15 atoms, 4×4×4 k-mesh, 9×9×9 k-mesh for the density of states): 10 s on 16 vCPUs (AMD EPYC)."]}}